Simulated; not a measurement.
{"formula": "RhPdZn2", "space_group": "P4/mmm", "property": "Bader charges", "method": {"name": "r²SCAN, with Bader's analysis of the density", "program": "our DFT code", "known_error": "In our tests on over 100 crystals, our DFT code's and VASP's mean charges of an element differed by 0.01 e in the median, and by about 0.3 e at most, in perchlorates, where our DFT code's match a calculation with all the electrons."}, "notes": ["A Bader charge is not an oxidation state: in a salt it's usually smaller, and in an alloy it also counts how the atoms share the space.", "Our own script averages the atoms' charges, and gives any maximum of the density on a bond between two like atoms of a non-metal or metalloid to those atoms.", "Electrons between the atoms, as in an electride, count as an atom's unless the density has a maximum there."], "values": {"mean_charges_e": {"Rh": -0.52, "Pd": -0.43, "Zn": 0.47}, "mean_basin_volumes_Å3": {"Rh": 16.6, "Pd": 16.1, "Zn": 10.7}}, "structure": {"cell": {"a": 4.225, "c": 3.034}, "sites": [["Rh", "1a", 0, 0, 0], ["Pd", "1c", 0.5, 0.5, 0], ["Zn", "2e", 0, 0.5, 0.5]], "relaxed_in": "r²SCAN", "starting_structure": "a calculated one from the Open Quantum Materials Database"}, "ground_state": {"method": "r²SCAN", "program": "our DFT code", "energy_above_hull_meV_per_atom": 0, "magnetic_order": "none"}, "run_times": {"this_property": ["Our DFT code, r²SCAN single point with Bader charges (4 atoms, 3,630 k-points): 24 s on 4 vCPUs (AMD EPYC)."]}}